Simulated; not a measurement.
{"series": "The residual resistivity of aluminides with Ar on sites of the other element, about 6 for each 100 of all the crystal's sites", "what_changes": "the host", "about": "These values are gathered from the members' own records, and the series may have further members that aren't given here. A pair of members is compared in the methods that have both. The methods disagree on it if two put it in opposite orders, each by more than any stated margin, and it's otherwise too close to tell if one is within that margin. Signs are counted likewise. A percentage is null where the mean size is within the margin. Agreement between methods doesn't show that they're right.", "quantities": [{"quantity": "the residual resistivity, in µΩ·cm", "methods_and_checks": ["The Kubo–Greenwood formula on plane-wave DFT in VASP, with our own extrapolation from an added scattering rate η to none, in three random supercells of about 200 sites, with their atoms at rest after relaxations by a learned potential and then PBEsol. The cells' scatter leaves a value unsure by several per cent or more, in all the methods alike, so close members' order is unsure. We didn't calculate whether a crystal would hold so much disorder. We compared about 680 of our results with about 3 defects for each 100 sites, in PBEsol, with the dilute limit by another method and program, which they needn't match exactly. In hosts with ample carriers, about 530 defects with no spin gave a median of 0.99 times that limit, with four fifths between 0.78 and 1.22 times, and all between 0.3 and 2.5. Another 70 weak scatterers, whose limit is under 5 µΩ·cm, gave 0.8 to 2.3 times, and 34 that were run with spin 0.2 to 1.9. In semimetals and other hosts with few carriers, 46 gave 0.1 to 3.3 times. That leaves out the cases that we call unresolved and ten whose guests lay in another place, and no larger amount was compared. The functionals share these errors, so their spread is no bound on them. This method narrowly passed its lab check on crystals. r²SCAN (or PBEsol, for three with moments) was off by a factor of 1.32 on average, where our limit for passing is 1.35, against the measured residual resistivities of 21 crystals with 2 to 26% of vacancies or solutes. It gave 0.6 to 1.3 times the measured value, but 3.5 times for one nitride whose perfect crystal is unstable. It put in the right order all ten pairs that differ only in amount, and whose measured values differ by over 20%. None had interstitials or exchanged atoms, and none was of NiAl, TiN, Ru, Mo, Rh or Ir."], "members": [{"member": "Al3Sc (L12), with 5.8 for each 100 of all its sites, which is 23% of its Sc sites", "note": "In r²SCAN, PBEsol and LDA the cells differ so much that the value is over 15% unsure. In the relaxation up to 13 of a cell's atoms on sites moved by over 0.6 Å, so many of its defects may have changed their form, and the name says only how they began.", "r²SCAN": 72.9, "PBEsol": 72.0, "LDA": 73.2}, {"member": "RuAl (CsCl type), with 6.1 for each 100 of all its sites, which is 12% of its Ru sites", "note": "In the relaxation up to 9 of a cell's atoms on sites moved by over 0.6 Å, so many of its defects may have changed their form, and the name says only how they began.", "r²SCAN": 146.0, "PBEsol": 130.0, "LDA": 129.0}], "agreement": {"margin": 2.0, "all methods": {"on_each_member's_sign": {"agree": 2, "disagree": 0}, "on_each_pair's_order": {"agree": 1, "disagree": 0}}, "PBEsol against r²SCAN": {"on_each_member's_sign": {"agree": 2, "disagree": 0}, "on_each_pair's_order": {"agree": 1, "disagree": 0}, "mean_difference": -8.45, "mean_absolute_difference_as_percent_of_the_mean_size": 7.7, "mean_absolute_difference_in_changes_between_members_as_percent_of_their_mean_size": 20.7}, "LDA against r²SCAN": {"on_each_member's_sign": {"agree": 2, "disagree": 0}, "on_each_pair's_order": {"agree": 1, "disagree": 0}, "mean_difference": -8.35, "mean_absolute_difference_as_percent_of_the_mean_size": 7.9, "mean_absolute_difference_in_changes_between_members_as_percent_of_their_mean_size": 23.7}}}]}